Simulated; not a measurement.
{"formula": "Cs2TlAgBr6", "space_group": "Fm-3m", "property": "relaxed structure and ground state", "method": {"name": "PBE0", "program": "dft", "in_general": "The crystal is relaxed with density functional theory in a plane-wave PAW code, using PBE0, a hybrid functional with a quarter of exact exchange, with spin. DFT starts from a learned potential's guess (PET-MAD or PET-OMat) where that lies near the starting structure, and from the starting structure too where the guess goes far. A few collinear magnetic orders are tried wherever a moment survives, and the relaxation keeps the starting symmetry unless such an order lowers it. All this is at 0 K, for perfectly ordered crystals, without zero-point energy, spin–orbit coupling, a Hubbard U or long-range dispersion forces. Here r²SCAN relaxes each crystal first and searches its magnetic orders. PBE0 then relaxes it again on a coarser k-mesh, and its energy is corrected to the usual mesh by the change that r²SCAN shows between the two. In HSE06, where we tested it, that leaves an error of about 2 meV per atom in an insulator, and up to 20 in a metal. Where both functionals give a crystal no moments and a gap of over 0.15 eV, and r²SCAN shows that the coarser mesh displaces its structure, that is corrected in the same way.", "caveats": ["Spin–orbit coupling, which is left out, may narrow or close this gap. In our tests on 202 insulators with thallium, pooled over methods from PBE and r²SCAN to hybrids and G₀W₀, it took 0.15 eV off the gap in the median, and up to 1.0."]}, "caution": "Some of these results are doubtful; see the notes after them.", "values": {"volume_Å3_per_atom": 35.3, "density_g_per_cm3": 4.97, "formation_energy_eV_per_atom": -1.155, "band_gap_eV": 0.78, "least_direct_gap_eV": 0.78, "magnetic_order": "none"}, "structure": {"cell": {"a": 11.218}, "sites": [["Cs", "8c", 0.25, 0.25, 0.25], ["Tl", "4a", 0, 0, 0], ["Ag", "4b", 0.5, 0.5, 0.5], ["Br", "24e", 0.2462, 0, 0]], "relaxed_in": "PBE0", "starting_structure": "a calculated one from the Materials Project", "before_relaxation": {"space_group": "Fm-3m", "cell": {"a": 11.148}, "sites": [["Cs", "8c", 0.25, 0.25, 0.25], ["Tl", "4a", 0, 0, 0], ["Ag", "4b", 0.5, 0.5, 0.5], ["Br", "24e", 0.2515, 0, 0]]}}, "notes_on_the_results": {"notes": ["Relaxed Cs₂TlAgBr₆: space group Fm-3m, 10 atoms in the primitive cell, 35.30 Å³ per atom, 4.97 g/cm³", "Neighbours: Cs has 12 Br at 3.97 Å [CsBr₁₂ cuboctahedron]. Tl has 6 Br at 2.76 Å [TlBr₆ octahedron]. Ag has 6 Br at 2.85 Å [AgBr₆ octahedron]. Br has 1 Tl at 2.76 Å, 1 Ag at 2.85 Å (Tl–Br–Ag 180°) and 4 Cs at 3.97 Å.", "Formation energy: −1.155 eV per atom, from bcc Cs (space group Im-3m), hcp Tl (space group P6_3/mmc), fcc Ag (space group Fm-3m) and solid Br₂ (space group Cmce).", "Magnetism: no moments. No lower state with moments came from a search in r²SCAN, or from a start with high spins in PBE0.", "r²SCAN had relaxed the crystal to 34.70 Å³ per atom.", "Band gap (PBE0): 0.78 eV, direct, at Γ. Spin–orbit coupling, which is left out, may narrow or close this gap. In our tests on 202 insulators with thallium, pooled over methods from PBE and r²SCAN to hybrids and G₀W₀, it took 0.15 eV off the gap in the median, and up to 1.0. On this structure r²SCAN has no gap. PBE0 is meant for wide gaps. In our tests, those that it put under 5 eV were 0.5 eV too wide on average, though ZnO's and AgCl's were a little too narrow."], "on_the_method": {"caveats": ["On this structure r²SCAN has no gap. PBE0 is meant for wide gaps. In our tests, those that it put under 5 eV were 0.5 eV too wide on average, though ZnO's and AgCl's were a little too narrow."]}}, "run_times": {"this_calculation": ["r²SCAN single point, 7 runs (10 atoms): from 4 s (4×4×4 k-mesh, light settings) to 7 s (7×7×7 k-mesh) on 4 vCPUs (AMD EPYC), summing to 36 s.", "r²SCAN relaxation (10 atoms, 5×5×5 k-mesh, 4 steps): 7 s on 4 vCPUs (AMD EPYC).", "PBE0 single point, 3 runs (10 atoms, 4×4×4 k-mesh): from 21 s to 36 s (spin-polarised) on 16 vCPUs (AMD EPYC), summing to 79 s.", "PBE0 single point, 3 runs (10 atoms, 4×4×4 k-mesh): from 32 s to 1.9 min (spin-polarised) on 16 vCPUs (AMD EPYC), summing to 3.5 min.", "PBEsol+U single point (10 atoms, 2×2×2 k-mesh, spin-polarised): 5 s on 4 vCPUs (AMD EPYC).", "PBE0 relaxation (10 atoms, 4×4×4 k-mesh, 6 steps): 60 s on 16 vCPUs (AMD EPYC).", "r²SCAN single point with band energies, 2 runs (10 atoms, 5×5×5 k-mesh): 7 s (bands at 21 k-points) and 9 s (bands at 47 k-points) on 4 vCPUs (AMD EPYC).", "r²SCAN single point with band energies (10 atoms, 5×5×5 k-mesh, bands at 97 k-points): 11 s on 16 vCPUs (Intel Xeon).", "PBE0 single point with band energies, 2 runs (10 atoms, 4×4×4 k-mesh, bands at 2 k-points): 36 to 63 s each on 16 vCPUs.", "Together these used 2.1 vCPU-hours."]}}